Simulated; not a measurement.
{"formula": "Th2CuSi3", "space_group": "P-6m2", "property": "optical response and colour of a metal", "method": {"name": "r²SCAN", "program": "dft", "known_error": "In our tests on 21 metals, its reflectance near 633 nm missed the measured one by 4 percentage points in the median, but by 19 to 28 in copper, TiN and AuAl₂, and in an earlier test by 38 in VN."}, "notes": ["The spectrum is that of independent particles, without local fields or spin–orbit coupling. The free electrons' damping isn't calculated, but taken as 0.1 eV. The transitions between bands are smeared by 0.1 eV, and their lifetimes, which would smooth peaks and dips, are left out.", "A reflectance is a flat surface's at normal incidence, and the colour is that of its mirror reflection in daylight. They and ε are means over polarisations. The film is free-standing and has that mean ε, and the sunlight is AM1.5G. The sphere is far smaller than the wavelength, and a value for a range is a mean over photon energy. The dip is the lowest clear local minimum from 390 to 750 nm, and its place is only rough.", "The lowest plasmon is taken as the first energy at which ε₁ rises through zero with an ε₂ under 2, or under 5 if that zero is sharp. The strongest peak of energy loss can lie far higher. Over 8 eV ε₁ often grazes zero, so the plasmon can be many eV wide, and another zero could have counted. Its energy hasn't been tested against measurement."], "values": {"unscreened_plasma_energy_of_free_electrons_eV": 4.37, "least_unscreened_plasma_energy_over_polarisations_eV": 2.65, "polarisation_of_plasmon_and_onset": "across c", "lowest_plasmon_eV": 15.46, "interband_onset_eV": null, "reflectance_percent": {"450 nm": 58, "550 nm": 56, "633 nm": 57, "650 nm": 57}, "permittivity_at_633_nm": {"ε1": 0.24, "ε2": 26}, "dip_in_reflectance": {"wavelength_nm": 500, "reflectance_percent": 53}, "interband_ε2": {"0.5 eV": 47, "0.75 eV": 36, "1 eV": 35, "1.25 eV": 36, "1.5 eV": 26, "2 eV": 25, "3 eV": 14, "5 eV": 9.6}, "colour_CIELAB": {"L*": 80, "a*": 3, "b*": -1, "C*": 3}, "sunlight_absorbed_by_an_opaque_piece_percent": 40, "daylight_through_a_10_nm_film_percent": 20, "width_of_hyperbolic_range_eV": 0.0, "absorption_of_a_small_sphere_in_water_um2_per_um3": {"400 to 700 nm": 13, "700 to 1350 nm": 4.5}, "mean_interband_ε2_from_800_to_2500_nm": 35}, "structure": {"cell": {"a": 4.132, "c": 8.19}, "sites": [["Th", "2g", 0, 0, 0.2546], ["Cu", "1c", "1/3", "2/3", 0], ["Si", "1d", "1/3", "2/3", 0.5], ["Si", "1e", "2/3", "1/3", 0], ["Si", "1f", "2/3", "1/3", 0.5]], "relaxed_in": "r²SCAN", "starting_structure": "a calculated one from the Materials Project"}, "ground_state": {"method": "r²SCAN", "program": "dft", "energy_above_hull_meV_per_atom": 12, "magnetic_order": "none"}, "notes_on_the_results": {"notes": ["The free electrons' plasma energy is 4.37 eV (5.0 across c and 2.6 along c). The plasmon is given for light polarised across c, where the crystal conducts best. That polarisation's ε₁ first rises through zero at 2.38 eV, but with an ε₂ of 18 that is too damped to count as a plasmon. The lowest zero that is sharp, or has little loss, is the plasmon at 15.46 eV.", "Up to 8 eV, the mean ε₂ of the transitions between bands has a local peak of 10 at 6.3 eV. For light polarised across c, the ε₂ of the transitions between bands is already over 1 at 0.3 eV, the lowest energy that is looked at, so no onset is given. A clear window, in which it stays under 1 just above the plasmon, is looked for only where the plasmon lies under 5 eV.", "At 633 nm, by axis, ε is −1.2 + 22i across c and 3.2 + 32i along c. Depending on the polarisation, it reflects 56% across c and 60% along c, a contrast of 3 points by the unrounded values.", "Between 0.5 and 5 eV, a small sphere of it in water absorbs with its most prominent peak at 4.42 eV, where its cross-section for each volume is 53 μm² per μm³ and ε is −0.97 + 7.8i for the polarisation that absorbs most. The sphere's plasmon needs ε₁ near −3.5 and a small ε₂.", "From 0.42 eV to 2.02 eV, ε₁ is negative for one polarisation and positive for another, and that is the widest of several such stretches. But to count as hyperbolic it has to be larger in size than ε₂ in both, and no such range is 0.05 eV wide. Within that stretch it comes nearest at 0.72 eV, where ε is −28 + 45i across c and 21 + 34i along c."]}, "run_times": {"this_property": ["r²SCAN single point with independent-particle optics (6 atoms, 726 k-points, 90 bands, k·p interpolation between the k-points): 42 s on 4 vCPUs (AMD EPYC)."]}}